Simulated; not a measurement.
{"formula": "CaZn2Sb2", "space_group": "P-3m1", "property": "band gap", "method": {"name": "HSE06, without phonons or spin–orbit coupling, but for the values that name the coupling", "program": "dft"}, "notes": ["The change that spin–orbit coupling makes to the gap is from HSE06 made self-consistent with it.", "The gap with the coupling is the one to compare with measurement.", "In our tests on 16 gaps under 4 eV, HSE06 with the coupling was 0.2 eV narrower than measured on average, and it can be 1 eV narrower in an ionic crystal."], "caution": "Some of these results are doubtful; see the notes after them.", "values": {"band_gap_eV": 0.51, "gap_type": "direct", "valence_top_at": "Γ", "conduction_bottom_at": "Γ", "least_direct_gap_eV": 0.51, "band_gap_with_spin_orbit_eV": 0.26, "least_direct_gap_with_spin_orbit_eV": 0.26}, "measured": ["Measured: band gap 0.26 eV (polycrystal, thermal gap from the Seebeck maximum)."], "structure": {"cell": {"a": 4.42, "c": 7.414}, "sites": [["Ca", "1a", 0, 0, 0], ["Zn", "2d", "1/3", "2/3", 0.3683], ["Sb", "2d", "1/3", "2/3", 0.7421]], "relaxed_in": "r²SCAN+rVV10", "starting_structure": "a measured one from the Crystallography Open Database"}, "ground_state": {"method": "r²SCAN+rVV10", "program": "dft", "energy_above_hull_meV_per_atom": 0, "band_gap_eV": 0.16, "band_gap_with_spin_orbit_eV": 0.0, "magnetic_order": "none"}, "notes_on_the_results": {"notes": ["In so narrow a gap the coupling may have inverted the bands, which this calculation doesn't check."], "on_the_method": {"known_error": "In our tests on 27 semiconductors to which it gave under 1 eV, HSE06 missed the measured gap by 0.2 eV on average."}}, "run_times": {"this_property": ["HSE06 single point (5 atoms, 144 k-points): 30 s on 16 vCPUs (Intel Xeon).", "HSE06 single point with band energies (5 atoms, 144 k-points, bands at 4 k-points): 2.2 min on 16 vCPUs (Intel Xeon).", "HSE06+SOC single point with band energies, 3 runs (5 atoms, 144 k-points): from 7.3 min (bands at 1 k-point) to 15 min (bands at 4 k-points) on 16 vCPUs (Intel Xeon), summing to 35 min.", "Together these used 10 vCPU-hours."]}}